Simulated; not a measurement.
{"material": "amorphous Zr₀.₈Be₀.₂O₁.₈ on GaN", "family": "amorphous insulators on GaN and silicon carbide", "design": {"channel": "GaN", "host": "Zr", "guest": "Be", "share": 0.2, "nitrogen": 0}, "what": "one periodic stack of amorphous Zr₀.₈Be₀.₂O₁.₈ and GaN(0001), with two interfaces", "formula": "Be8Ga120Zr32H18N120O81", "method": "Quenched from the melt with the learned potential PET-MAD, and partly relaxed in r²SCAN with the channel's inner planes held. The barriers use this stack's line-up, HSE06 edges for the channel, and dielectric-dependent PBE0 edges for the vibrating glass. The channel is two mirrored halves, whose backs are capped with hydrogen and face each other across a gap.", "check_against_measurements": {"summary": "Barriers for holes were compared with 18 photoemission values from three groups, mostly of simple oxides on GaN. A change of insulator within one group's values was 0.63 eV off, against 1.03 eV for predicting no change, but among the metal oxides alone it was hardly better than predicting no change. Barriers for electrons failed the same check (1.6 eV off, no better than no change), and oxynitrides, the interface's own dipole and the other properties are unchecked.", "properties": {"barrier for holes": {"bar": "missed, with an error in a change of 0.63 eV, where 0.5 was allowed and predicting no change gives 1.03", "least_change_taken_as_resolved": "0.65 eV"}}, "failed": {"barrier for electrons": "an error in a change of 1.63 eV, against a bar of 0.50 and 1.60 for predicting no change"}}, "known_limit": "Against 12 measured cases on GaN and SiC, ten of this method's conduction edges were within about 0.8 eV, as often high as low. MgO's was about 3 eV too low, and that of an oxide of Al and Ti 1.5 eV too high. So a change in the barrier for electrons between insulators was no better than predicting none.", "caveats": ["By our own rule, a cell is partly crystallised if its cations' strongest Bragg peak is over half a perfect crystal's. Glassy ones have 0.15 to 0.4 of it, and some lie between.", "The hybrid's gaps of these glasses can miss those of real films by about 2 eV either way. Silica's is 9.9 eV against a measured 8.9 (Afanas'ev and Stesmans, 2000), and MgO's barriers on GaN are 2.3 eV for holes and 0.1 for electrons, against a measured 1.2 and 2.8 (Supardan and colleagues, 2019)."], "against_photoemission": "This very pair wasn't compared. In the check's ZrO₂ on GaN, the insulator's conduction edge over the channel's valence edge is 0.32 eV below one group's measured value, and the barrier for holes is 0.75 eV above one group's measured value. This design may miss by another amount.", "quench_ps": 13.8, "partly_crystallised": false, "strongest_bragg_peak_of_the_cations": 0.404, "barriers_ev": {"electrons": 1.532, "holes": 0.953}, "r2scan_gap_at_one_k_point_ev": 2.372, "largest_force_left_ev_angstrom": 0.043, "structure_from_learned_potential": {"lattice_angstrom": [[9.567, 5.524, 0.0], [-9.567, 5.524, 0.0], [0.0, 0.0, 45.027]], "sites_fractional": [["Ga", 0.0005, 0.4994, 0.6217], ["Ga", 0.1573, 0.8287, 0.6251], ["Ga", 0.0043, 0.9996, 0.6199], ["Ga", 0.1735, 0.3347, 0.6209], ["Ga", 0.3287, 0.6713, 0.6246], ["Ga", 0.3378, 0.1676, 0.6257], ["Ga", 0.5038, 0.5049, 0.6219], ["Ga", 0.6662, 0.8289, 0.622], ["Ga", 0.5043, 0.998, 0.6247], ["Ga", 0.669, 0.3317, 0.6245], ["Ga", 0.8327, 0.6662, 0.6209], ["Ga", 0.8357, 0.1667, 0.6217], ["N", 0.1638, 0.6675, 0.6082], ["N", 0.3325, 0.9965, 0.612], ["N", 0.1737, 0.1671, 0.608], ["N", 0.3359, 0.5069, 0.6094], ["N", 0.4995, 0.8314, 0.6093], ["N", 0.5029, 0.3345, 0.6099], ["N", 0.6667, 0.6665, 0.6068], ["N", 0.8338, 0.9986, 0.6087], ["N", 0.6681, 0.1659, 0.6088], ["N", 0.8321, 0.4975, 0.6089], ["N", 0.9989, 0.8319, 0.6071], ["N", 0.0036, 0.3328, 0.6086], ["Ga", 0.1667, 0.6673, 0.5655], ["Ga", 0.3329, 0.9992, 0.567], ["Ga", 0.1686, 0.1668, 0.565], ["Ga", 0.3341, 0.5021, 0.5656], ["Ga", 0.4994, 0.8329, 0.5659], ["Ga", 0.5004, 0.3331, 0.5661], ["Ga", 0.6666, 0.6668, 0.5645], ["Ga", 0.833, 0.9996, 0.5651], ["Ga", 0.6663, 0.1665, 0.5656], ["Ga", 0.8326, 0.4991, 0.5655], ["Ga", 0.0004, 0.8327, 0.5646], ["Ga", 0.0005, 0.3334, 0.5651], ["N", 0.0, 0.5, 0.5512], ["N", 0.1667, 0.8333, 0.5512], ["N", 0.0, 0.0, 0.5512], ["N", 0.1667, 0.3333, 0.5512], ["N", 0.3333, 0.6667, 0.5512], ["N", 0.3333, 0.1667, 0.5512], ["N", 0.5, 0.5, 0.5512], ["N", 0.6667, 0.8333, 0.5512], ["N", 0.5, 0.0, 0.5512], ["N", 0.6667, 0.3333, 0.5512], ["N", 0.8333, 0.6667, 0.5512], ["N", 0.8333, 0.1667, 0.5512], ["Ga", 0.0, 0.5, 0.5078], ["Ga", 0.1667, 0.8333, 0.5078], ["Ga", 0.0, 0.0, 0.5078], ["Ga", 0.1667, 0.3333, 0.5078], ["Ga", 0.3333, 0.6667, 0.5078], ["Ga", 0.3333, 0.1667, 0.5078], ["Ga", 0.5, 0.5, 0.5078], ["Ga", 0.6667, 0.8333, 0.5078], ["Ga", 0.5, 0.0, 0.5078], ["Ga", 0.6667, 0.3333, 0.5078], ["Ga", 0.8333, 0.6667, 0.5078], ["Ga", 0.8333, 0.1667, 0.5078], ["N", 0.1667, 0.6667, 0.4936], ["N", 0.3333, 1.0, 0.4936], ["N", 0.1667, 0.1667, 0.4936], ["N", 0.3333, 0.5, 0.4936], ["N", 0.5, 0.8333, 0.4936], ["N", 0.5, 0.3333, 0.4936], ["N", 0.6667, 0.6667, 0.4936], ["N", 0.8333, 1.0, 0.4936], ["N", 0.6667, 0.1667, 0.4936], ["N", 0.8333, 0.5, 0.4936], ["N", 0.0, 0.8333, 0.4936], ["N", 1.0, 0.3333, 0.4936], ["Ga", 0.1667, 0.6667, 0.4501], ["Ga", 0.3333, 1.0, 0.4501], ["Ga", 0.1667, 0.1667, 0.4501], ["Ga", 0.3333, 0.5, 0.4501], ["Ga", 0.5, 0.8333, 0.4501], ["Ga", 0.5, 0.3333, 0.4501], ["Ga", 0.6667, 0.6667, 0.4501], ["Ga", 0.8333, 1.0, 0.4501], ["Ga", 0.6667, 0.1667, 0.4501], ["Ga", 0.8333, 0.5, 0.4501], ["Ga", 0.0, 0.8333, 0.4501], ["Ga", 1.0, 0.3333, 0.4501], ["N", 0.0, 0.5, 0.4359], ["N", 0.1667, 0.8333, 0.4359], ["N", 0.0, 0.0, 0.4359], ["N", 0.1667, 0.3333, 0.4359], ["N", 0.3333, 0.6667, 0.4359], ["N", 0.3333, 0.1667, 0.4359], ["N", 0.5, 0.5, 0.4359], ["N", 0.6667, 0.8333, 0.4359], ["N", 0.5, 0.0, 0.4359], ["N", 0.6667, 0.3333, 0.4359], ["N", 0.8333, 0.6667, 0.4359], ["N", 0.8333, 0.1667, 0.4359], ["Ga", 0.0, 0.5, 0.3924], ["Ga", 0.1667, 0.8333, 0.3924], ["Ga", 0.0, 0.0, 0.3924], ["Ga", 0.1667, 0.3333, 0.3924], ["Ga", 0.3333, 0.6667, 0.3924], ["Ga", 0.3333, 0.1667, 0.3924], ["Ga", 0.5, 0.5, 0.3924], ["Ga", 0.6667, 0.8333, 0.3924], ["Ga", 0.5, 0.0, 0.3924], ["Ga", 0.6667, 0.3333, 0.3924], ["Ga", 0.8333, 0.6667, 0.3924], ["Ga", 0.8333, 0.1667, 0.3924], ["N", 0.1667, 0.6667, 0.3782], ["N", 0.3333, 1.0, 0.3782], ["N", 0.1667, 0.1667, 0.3782], ["N", 0.3333, 0.5, 0.3782], ["N", 0.5, 0.8333, 0.3782], ["N", 0.5, 0.3333, 0.3782], ["N", 0.6667, 0.6667, 0.3782], ["N", 0.8333, 1.0, 0.3782], ["N", 0.6667, 0.1667, 0.3782], ["N", 0.8333, 0.5, 0.3782], ["N", 0.0, 0.8333, 0.3782], ["N", 1.0, 0.3333, 0.3782], ["H", 0.3333, 1.0, 0.3555], ["H", 0.1667, 0.1667, 0.3555], ["H", 0.3333, 0.5, 0.3555], ["H", 0.5, 0.8333, 0.3555], ["H", 0.6667, 0.6667, 0.3555], ["H", 0.6667, 0.1667, 0.3555], ["H", 0.8333, 0.5, 0.3555], ["H", 0.0, 0.8333, 0.3555], ["H", 1.0, 0.3333, 0.3555], ["Ga", 0.9964, 0.4955, 0.0031], ["Ga", 0.1653, 0.8327, 0.0029], ["Ga", 0.003, 0.0013, 0.9999], ["Ga", 0.1685, 0.3332, 0.9989], ["Ga", 0.3349, 0.6665, 0.0005], ["Ga", 0.3329, 0.1662, 0.9998], ["Ga", 0.502, 0.5028, 0.9995], ["Ga", 0.6638, 0.8315, 0.001], ["Ga", 0.4996, 0.0012, 0.001], ["Ga", 0.6712, 0.3362, 0.9989], ["Ga", 0.8328, 0.6668, 0.9997], ["Ga", 0.8366, 0.1644, 0.9975], ["N", 0.1657, 0.6643, 0.0149], ["N", 0.3333, 0.0007, 0.0148], ["N", 0.1688, 0.168, 0.0145], ["N", 0.3347, 0.4998, 0.0141], ["N", 0.4988, 0.8345, 0.0148], ["N", 0.5022, 0.3344, 0.0128], ["N", 0.6665, 0.667, 0.0146], ["N", 0.8331, 0.9985, 0.0132], ["N", 0.6715, 0.169, 0.0131], ["N", 0.8319, 0.5004, 0.0149], ["N", 0.9977, 0.8328, 0.0146], ["N", 0.9999, 0.3287, 0.0139], ["Ga", 0.167, 0.6663, 0.0581], ["Ga", 0.3338, 0.0007, 0.058], ["Ga", 0.1672, 0.1671, 0.0575], ["Ga", 0.3335, 0.4996, 0.0574], ["Ga", 0.4998, 0.8335, 0.0579], ["Ga", 0.5006, 0.3337, 0.0569], ["Ga", 0.6666, 0.6666, 0.0577], ["Ga", 0.8336, 0.0003, 0.0571], ["Ga", 0.6683, 0.1677, 0.057], ["Ga", 0.8325, 0.5001, 0.0579], ["Ga", 0.999, 0.8332, 0.0578], ["Ga", 0.0, 0.3316, 0.0575], ["N", 0.0, 0.5, 0.0719], ["N", 0.1667, 0.8333, 0.0719], ["N", 0.0, 0.0, 0.0719], ["N", 0.1667, 0.3333, 0.0719], ["N", 0.3333, 0.6667, 0.0719], ["N", 0.3333, 0.1667, 0.0719], ["N", 0.5, 0.5, 0.0719], ["N", 0.6667, 0.8333, 0.0719], ["N", 0.5, 0.0, 0.0719], ["N", 0.6667, 0.3333, 0.0719], ["N", 0.8333, 0.6667, 0.0719], ["N", 0.8333, 0.1667, 0.0719], ["Ga", 0.0, 0.5, 0.1154], ["Ga", 0.1667, 0.8333, 0.1154], ["Ga", 0.0, 0.0, 0.1154], ["Ga", 0.1667, 0.3333, 0.1154], ["Ga", 0.3333, 0.6667, 0.1154], ["Ga", 0.3333, 0.1667, 0.1154], ["Ga", 0.5, 0.5, 0.1154], ["Ga", 0.6667, 0.8333, 0.1154], ["Ga", 0.5, 0.0, 0.1154], ["Ga", 0.6667, 0.3333, 0.1154], ["Ga", 0.8333, 0.6667, 0.1154], ["Ga", 0.8333, 0.1667, 0.1154], ["N", 0.1667, 0.6667, 0.1296], ["N", 0.3333, 1.0, 0.1296], ["N", 0.1667, 0.1667, 0.1296], ["N", 0.3333, 0.5, 0.1296], ["N", 0.5, 0.8333, 0.1296], ["N", 0.5, 0.3333, 0.1296], ["N", 0.6667, 0.6667, 0.1296], ["N", 0.8333, 1.0, 0.1296], ["N", 0.6667, 0.1667, 0.1296], ["N", 0.8333, 0.5, 0.1296], ["N", 0.0, 0.8333, 0.1296], ["N", 1.0, 0.3333, 0.1296], ["Ga", 0.1667, 0.6667, 0.173], ["Ga", 0.3333, 1.0, 0.173], ["Ga", 0.1667, 0.1667, 0.173], ["Ga", 0.3333, 0.5, 0.173], ["Ga", 0.5, 0.8333, 0.173], ["Ga", 0.5, 0.3333, 0.173], ["Ga", 0.6667, 0.6667, 0.173], ["Ga", 0.8333, 1.0, 0.173], ["Ga", 0.6667, 0.1667, 0.173], ["Ga", 0.8333, 0.5, 0.173], ["Ga", 0.0, 0.8333, 0.173], ["Ga", 1.0, 0.3333, 0.173], ["N", 0.0, 0.5, 0.1873], ["N", 0.1667, 0.8333, 0.1873], ["N", 0.0, 0.0, 0.1873], ["N", 0.1667, 0.3333, 0.1873], ["N", 0.3333, 0.6667, 0.1873], ["N", 0.3333, 0.1667, 0.1873], ["N", 0.5, 0.5, 0.1873], ["N", 0.6667, 0.8333, 0.1873], ["N", 0.5, 0.0, 0.1873], ["N", 0.6667, 0.3333, 0.1873], ["N", 0.8333, 0.6667, 0.1873], ["N", 0.8333, 0.1667, 0.1873], ["Ga", 0.0, 0.5, 0.2307], ["Ga", 0.1667, 0.8333, 0.2307], ["Ga", 0.0, 0.0, 0.2307], ["Ga", 0.1667, 0.3333, 0.2307], ["Ga", 0.3333, 0.6667, 0.2307], ["Ga", 0.3333, 0.1667, 0.2307], ["Ga", 0.5, 0.5, 0.2307], ["Ga", 0.6667, 0.8333, 0.2307], ["Ga", 0.5, 0.0, 0.2307], ["Ga", 0.6667, 0.3333, 0.2307], ["Ga", 0.8333, 0.6667, 0.2307], ["Ga", 0.8333, 0.1667, 0.2307], ["N", 0.1667, 0.6667, 0.2449], ["N", 0.3333, 1.0, 0.2449], ["N", 0.1667, 0.1667, 0.2449], ["N", 0.3333, 0.5, 0.2449], ["N", 0.5, 0.8333, 0.2449], ["N", 0.5, 0.3333, 0.2449], ["N", 0.6667, 0.6667, 0.2449], ["N", 0.8333, 1.0, 0.2449], ["N", 0.6667, 0.1667, 0.2449], ["N", 0.8333, 0.5, 0.2449], ["N", 0.0, 0.8333, 0.2449], ["N", 1.0, 0.3333, 0.2449], ["H", 0.3333, 1.0, 0.2676], ["H", 0.1667, 0.1667, 0.2676], ["H", 0.3333, 0.5, 0.2676], ["H", 0.5, 0.8333, 0.2676], ["H", 0.6667, 0.6667, 0.2676], ["H", 0.6667, 0.1667, 0.2676], ["H", 0.8333, 0.5, 0.2676], ["H", 0.0, 0.8333, 0.2676], ["H", 1.0, 0.3333, 0.2676], ["O", 0.8601, 0.1695, 0.6635], ["O", 0.5452, 0.4451, 0.7704], ["O", 0.8371, 0.5689, 0.7694], ["Zr", 0.6985, 0.9842, 0.6889], ["O", 0.3458, 0.0231, 0.9089], ["O", 0.8963, 0.7026, 0.8663], ["Zr", 0.3541, 0.7812, 0.7059], ["Zr", 0.8723, 0.34, 0.9276], ["O", 0.4998, 0.083, 0.8599], ["Zr", 0.8601, 0.3537, 0.6918], ["Zr", 0.4582, 0.2362, 0.7846], ["O", 0.769, 0.9518, 0.9077], ["Zr", 0.4579, 0.6621, 0.8775], ["Zr", 0.0961, 0.0466, 0.7531], ["O", 0.3207, 0.6657, 0.9598], ["O", 0.7124, 0.5086, 0.8279], ["O", 0.1006, 0.4193, 0.8353], ["Zr", 0.6948, 0.5202, 0.9284], ["Zr", 0.9442, 0.2302, 0.8534], ["Zr", 0.227, 0.3675, 0.811], ["O", 0.5187, 0.532, 0.6632], ["O", 0.4534, 0.0216, 0.7942], ["O", 0.0284, 0.004, 0.6608], ["Be", 0.4266, 0.73, 0.8224], ["O", 0.9669, 0.0515, 0.8726], ["Zr", 0.2532, 0.873, 0.8019], ["O", 0.9721, 0.8912, 0.9111], ["O", 0.0421, 0.8613, 0.7275], ["O", 0.6653, 0.8145, 0.6635], ["O", 0.0611, 0.5051, 0.9091], ["O", 0.0024, 0.5003, 0.6629], ["Zr", 0.017, 0.6177, 0.878], ["O", 0.6936, 0.1558, 0.7121], ["Be", 0.3645, 0.6842, 0.7785], ["O", 0.091, 0.7832, 0.6641], ["O", 0.805, 0.6773, 0.6605], ["O", 0.0138, 0.5997, 0.8326], ["O", 0.6226, 0.2634, 0.8075], ["O", 0.8824, 0.9895, 0.7053], ["O", 0.517, 0.1817, 0.7456], ["O", 0.353, 0.7945, 0.7556], ["O", 0.8466, 0.1562, 0.955], ["O", 0.5073, 0.3462, 0.9144], ["O", 0.6835, 0.3447, 0.9566], ["O", 0.2761, 0.6972, 0.8081], ["Zr", 0.1571, 0.9634, 0.9306], ["Zr", 0.6177, 0.0873, 0.828], ["Be", 0.7273, 0.3736, 0.8291], ["O", 0.5631, 0.8717, 0.7206], ["O", 0.6398, 0.6671, 0.9108], ["O", 0.8075, 0.6476, 0.9596], ["Zr", 0.7576, 0.906, 0.799], ["O", 0.8506, 0.4981, 0.717], ["Be", 0.118, 0.6572, 0.6746], ["O", 0.536, 0.3685, 0.7099], ["O", 0.1817, 0.3358, 0.9584], ["O", 0.9881, 0.4879, 0.9619], ["O", 0.2161, 0.8977, 0.8425], ["O", 0.7263, 0.6841, 0.7101], ["O", 0.3106, 0.5204, 0.777], ["O", 0.7811, 0.045, 0.8342], ["Zr", 0.6913, 0.5258, 0.7373], ["Zr", 0.5071, 0.1761, 0.9314], ["O", 0.3906, 0.5674, 0.8356], ["O", 0.6842, 0.0296, 0.7804], ["Zr", 0.971, 0.09, 0.922], ["O", 0.4654, 0.8254, 0.9044], ["O", 0.9168, 0.9814, 0.7712], ["O", 0.1865, 0.2004, 0.7165], ["O", 0.3318, 0.5053, 0.7137], ["Be", 0.5908, 0.6776, 0.9438], ["O", 0.0289, 0.0167, 0.9596], ["Zr", 0.5594, 0.5631, 0.8121], ["O", 0.1431, 0.6664, 0.7099], ["Zr", 0.1574, 0.6514, 0.9413], ["O", 0.3456, 0.4909, 0.9001], ["O", 0.4834, 0.8538, 0.8448], ["O", 0.5108, 0.0195, 0.9601], ["Zr", 0.8232, 0.8332, 0.8774], ["O", 0.1485, 0.2555, 0.7709], ["O", 0.3796, 0.1958, 0.6667], ["Be", 0.1592, 0.5898, 0.8334], ["O", 0.2006, 0.319, 0.6612], ["O", 0.545, 0.0051, 0.6649], ["O", 0.9153, 0.8876, 0.8297], ["O", 0.079, 0.1803, 0.8279], ["O", 0.6712, 0.1602, 0.9143], ["Zr", 0.5162, 0.172, 0.6956], ["O", 0.6328, 0.8169, 0.9599], ["Zr", 0.0219, 0.6388, 0.7481], ["Zr", 0.3236, 0.3492, 0.9298], ["O", 0.9498, 0.248, 0.899], ["O", 0.0673, 0.4985, 0.7597], ["O", 0.7961, 0.2892, 0.8443], ["O", 0.2322, 0.6677, 0.8652], ["O", 0.0637, 0.7772, 0.7841], ["O", 0.2902, 0.7, 0.6637], ["Zr", 0.943, 0.8314, 0.6888], ["O", 0.5118, 0.5221, 0.9575], ["O", 0.3402, 0.1617, 0.9584], ["O", 0.0059, 0.3123, 0.7111], ["O", 0.6397, 0.7121, 0.8525], ["O", 0.1558, 0.8222, 0.9617], ["Zr", 0.6219, 0.9624, 0.9312], ["O", 0.3854, 0.9717, 0.7109], ["O", 0.3967, 0.343, 0.8157], ["O", 0.8236, 0.4771, 0.9044], ["O", 0.686, 0.3082, 0.6655], ["O", 0.7397, 0.7117, 0.793], ["O", 0.1462, 0.7785, 0.9057], ["Be", 0.0169, 0.0369, 0.8416], ["Zr", 0.3487, 0.8926, 0.874], ["Zr", 0.1718, 0.4084, 0.7431], ["O", 0.1803, 0.1612, 0.9126], ["Zr", 0.8947, 0.6878, 0.8163], ["O", 0.2497, 0.0637, 0.7797], ["Zr", 0.5372, 0.0058, 0.7523], ["Zr", 0.0353, 0.1707, 0.6864], ["O", 0.5285, 0.7458, 0.7952], ["Zr", 0.3756, 0.3789, 0.6898], ["Be", 0.6652, 0.6665, 0.6754]]}, "structure_after_r2scan": {"lattice_angstrom": [[9.567, 5.524, 0.0], [-9.567, 5.524, 0.0], [0.0, 0.0, 45.027]], "sites_fractional": [["Ga", 0.0002, 0.5003, 0.622], ["Ga", 0.1577, 0.8296, 0.6253], ["Ga", 0.0044, 0.0009, 0.6201], ["Ga", 0.1736, 0.3362, 0.621], ["Ga", 0.3287, 0.672, 0.6247], ["Ga", 0.337, 0.1686, 0.6261], ["Ga", 0.5036, 0.5062, 0.6223], ["Ga", 0.6663, 0.8303, 0.6223], ["Ga", 0.5054, 1.0, 0.6245], ["Ga", 0.6683, 0.3321, 0.6247], ["Ga", 0.8326, 0.6672, 0.621], ["Ga", 0.8354, 0.1676, 0.6219], ["N", 0.1639, 0.6684, 0.6084], ["N", 0.3329, 0.998, 0.6121], ["N", 0.1737, 0.1685, 0.6081], ["N", 0.336, 0.5079, 0.6094], ["N", 0.4994, 0.8323, 0.6094], ["N", 0.5025, 0.3356, 0.6102], ["N", 0.6666, 0.6676, 0.6069], ["N", 0.834, 0.9998, 0.6087], ["N", 0.6689, 0.1678, 0.6086], ["N", 0.8318, 0.4983, 0.6091], ["N", 0.9992, 0.8332, 0.6073], ["N", 0.0037, 0.334, 0.6087], ["Ga", 0.1667, 0.6675, 0.5656], ["Ga", 0.3329, 0.9995, 0.5671], ["Ga", 0.1686, 0.167, 0.5651], ["Ga", 0.3342, 0.5023, 0.5657], ["Ga", 0.4994, 0.8331, 0.566], ["Ga", 0.5004, 0.3333, 0.5663], ["Ga", 0.6665, 0.6669, 0.5646], ["Ga", 0.833, 0.9997, 0.5653], ["Ga", 0.6665, 0.1669, 0.5656], ["Ga", 0.8325, 0.4992, 0.5656], ["Ga", 0.0004, 0.8329, 0.5648], ["Ga", 0.0005, 0.3336, 0.5652], ["N", 0.0, 0.5, 0.5512], ["N", 0.1667, 0.8333, 0.5512], ["N", 0.0, 0.0, 0.5512], ["N", 0.1667, 0.3333, 0.5512], ["N", 0.3333, 0.6667, 0.5512], ["N", 0.3333, 0.1667, 0.5512], ["N", 0.5, 0.5, 0.5512], ["N", 0.6667, 0.8333, 0.5512], ["N", 0.5, 0.0, 0.5512], ["N", 0.6667, 0.3333, 0.5512], ["N", 0.8333, 0.6667, 0.5512], ["N", 0.8333, 0.1667, 0.5512], ["Ga", 0.0, 0.5, 0.5078], ["Ga", 0.1667, 0.8333, 0.5078], ["Ga", 0.0, 0.0, 0.5078], ["Ga", 0.1667, 0.3333, 0.5078], ["Ga", 0.3333, 0.6667, 0.5078], ["Ga", 0.3333, 0.1667, 0.5078], ["Ga", 0.5, 0.5, 0.5078], ["Ga", 0.6667, 0.8333, 0.5078], ["Ga", 0.5, 0.0, 0.5078], ["Ga", 0.6667, 0.3333, 0.5078], ["Ga", 0.8333, 0.6667, 0.5078], ["Ga", 0.8333, 0.1667, 0.5078], ["N", 0.1667, 0.6667, 0.4936], ["N", 0.3333, 1.0, 0.4936], ["N", 0.1667, 0.1667, 0.4936], ["N", 0.3333, 0.5, 0.4936], ["N", 0.5, 0.8333, 0.4936], ["N", 0.5, 0.3333, 0.4936], ["N", 0.6667, 0.6667, 0.4936], ["N", 0.8333, 1.0, 0.4936], ["N", 0.6667, 0.1667, 0.4936], ["N", 0.8333, 0.5, 0.4936], ["N", 0.0, 0.8333, 0.4936], ["N", 1.0, 0.3333, 0.4936], ["Ga", 0.1667, 0.6667, 0.4501], ["Ga", 0.3333, 1.0, 0.4501], ["Ga", 0.1667, 0.1667, 0.4501], ["Ga", 0.3333, 0.5, 0.4501], ["Ga", 0.5, 0.8333, 0.4501], ["Ga", 0.5, 0.3333, 0.4501], ["Ga", 0.6667, 0.6667, 0.4501], ["Ga", 0.8333, 1.0, 0.4501], ["Ga", 0.6667, 0.1667, 0.4501], ["Ga", 0.8333, 0.5, 0.4501], ["Ga", 0.0, 0.8333, 0.4501], ["Ga", 1.0, 0.3333, 0.4501], ["N", 0.0, 0.5, 0.4359], ["N", 0.1667, 0.8333, 0.4359], ["N", 0.0, 0.0, 0.4359], ["N", 0.1667, 0.3333, 0.4359], ["N", 0.3333, 0.6667, 0.4359], ["N", 0.3333, 0.1667, 0.4359], ["N", 0.5, 0.5, 0.4359], ["N", 0.6667, 0.8333, 0.4359], ["N", 0.5, 0.0, 0.4359], ["N", 0.6667, 0.3333, 0.4359], ["N", 0.8333, 0.6667, 0.4359], ["N", 0.8333, 0.1667, 0.4359], ["Ga", 0.0, 0.5, 0.3924], ["Ga", 0.1667, 0.8333, 0.3924], ["Ga", 0.0, 0.0, 0.3924], ["Ga", 0.1667, 0.3333, 0.3924], ["Ga", 0.3333, 0.6667, 0.3924], ["Ga", 0.3333, 0.1667, 0.3924], ["Ga", 0.5, 0.5, 0.3924], ["Ga", 0.6667, 0.8333, 0.3924], ["Ga", 0.5, 0.0, 0.3924], ["Ga", 0.6667, 0.3333, 0.3924], ["Ga", 0.8333, 0.6667, 0.3924], ["Ga", 0.8333, 0.1667, 0.3924], ["N", 0.1667, 0.6667, 0.3782], ["N", 0.3333, 1.0, 0.3782], ["N", 0.1667, 0.1667, 0.3782], ["N", 0.3333, 0.5, 0.3782], ["N", 0.5, 0.8333, 0.3782], ["N", 0.5, 0.3333, 0.3782], ["N", 0.6667, 0.6667, 0.3782], ["N", 0.8333, 1.0, 0.3782], ["N", 0.6667, 0.1667, 0.3782], ["N", 0.8333, 0.5, 0.3782], ["N", 0.0, 0.8333, 0.3782], ["N", 1.0, 0.3333, 0.3782], ["H", 0.3333, 1.0, 0.3555], ["H", 0.1667, 0.1667, 0.3555], ["H", 0.3333, 0.5, 0.3555], ["H", 0.5, 0.8333, 0.3555], ["H", 0.6667, 0.6667, 0.3555], ["H", 0.6667, 0.1667, 0.3555], ["H", 0.8333, 0.5, 0.3555], ["H", 0.0, 0.8333, 0.3555], ["H", 1.0, 0.3333, 0.3555], ["Ga", 0.9956, 0.4955, 0.003], ["Ga", 0.1645, 0.8321, 0.0025], ["Ga", 0.0017, 0.0007, 0.9997], ["Ga", 0.1675, 0.3328, 0.999], ["Ga", 0.3328, 0.6655, 0.0007], ["Ga", 0.3309, 0.1646, 0.9998], ["Ga", 0.5002, 0.5021, 0.9996], ["Ga", 0.6624, 0.8309, 0.0008], ["Ga", 0.499, 0.0007, 0.0012], ["Ga", 0.6698, 0.3356, 0.999], ["Ga", 0.8317, 0.6662, 0.9996], ["Ga", 0.8357, 0.1643, 0.9974], ["N", 0.1644, 0.6642, 0.0151], ["N", 0.3324, 0.9999, 0.0149], ["N", 0.1674, 0.1671, 0.0145], ["N", 0.3337, 0.4993, 0.0143], ["N", 0.4977, 0.8338, 0.0149], ["N", 0.5007, 0.3336, 0.0128], ["N", 0.6655, 0.6668, 0.0145], ["N", 0.832, 0.9981, 0.0131], ["N", 0.671, 0.1689, 0.0132], ["N", 0.831, 0.5, 0.015], ["N", 0.9971, 0.8324, 0.0145], ["N", 0.9993, 0.3287, 0.014], ["Ga", 0.1668, 0.6664, 0.0581], ["Ga", 0.3335, 0.0005, 0.058], ["Ga", 0.167, 0.167, 0.0574], ["Ga", 0.3333, 0.4995, 0.0574], ["Ga", 0.4996, 0.8333, 0.0579], ["Ga", 0.5003, 0.3336, 0.0569], ["Ga", 0.6665, 0.6666, 0.0576], ["Ga", 0.8334, 0.0002, 0.057], ["Ga", 0.6683, 0.1677, 0.057], ["Ga", 0.8324, 0.5001, 0.0579], ["Ga", 0.9989, 0.8332, 0.0576], ["Ga", 0.9999, 0.3317, 0.0574], ["N", 0.0, 0.5, 0.0719], ["N", 0.1667, 0.8333, 0.0719], ["N", 0.0, 0.0, 0.0719], ["N", 0.1667, 0.3333, 0.0719], ["N", 0.3333, 0.6667, 0.0719], ["N", 0.3333, 0.1667, 0.0719], ["N", 0.5, 0.5, 0.0719], ["N", 0.6667, 0.8333, 0.0719], ["N", 0.5, 0.0, 0.0719], ["N", 0.6667, 0.3333, 0.0719], ["N", 0.8333, 0.6667, 0.0719], ["N", 0.8333, 0.1667, 0.0719], ["Ga", 0.0, 0.5, 0.1154], ["Ga", 0.1667, 0.8333, 0.1154], ["Ga", 0.0, 0.0, 0.1154], ["Ga", 0.1667, 0.3333, 0.1154], ["Ga", 0.3333, 0.6667, 0.1154], ["Ga", 0.3333, 0.1667, 0.1154], ["Ga", 0.5, 0.5, 0.1154], ["Ga", 0.6667, 0.8333, 0.1154], ["Ga", 0.5, 0.0, 0.1154], ["Ga", 0.6667, 0.3333, 0.1154], ["Ga", 0.8333, 0.6667, 0.1154], ["Ga", 0.8333, 0.1667, 0.1154], ["N", 0.1667, 0.6667, 0.1296], ["N", 0.3333, 1.0, 0.1296], ["N", 0.1667, 0.1667, 0.1296], ["N", 0.3333, 0.5, 0.1296], ["N", 0.5, 0.8333, 0.1296], ["N", 0.5, 0.3333, 0.1296], ["N", 0.6667, 0.6667, 0.1296], ["N", 0.8333, 1.0, 0.1296], ["N", 0.6667, 0.1667, 0.1296], ["N", 0.8333, 0.5, 0.1296], ["N", 0.0, 0.8333, 0.1296], ["N", 1.0, 0.3333, 0.1296], ["Ga", 0.1667, 0.6667, 0.173], ["Ga", 0.3333, 1.0, 0.173], ["Ga", 0.1667, 0.1667, 0.173], ["Ga", 0.3333, 0.5, 0.173], ["Ga", 0.5, 0.8333, 0.173], ["Ga", 0.5, 0.3333, 0.173], ["Ga", 0.6667, 0.6667, 0.173], ["Ga", 0.8333, 1.0, 0.173], ["Ga", 0.6667, 0.1667, 0.173], ["Ga", 0.8333, 0.5, 0.173], ["Ga", 0.0, 0.8333, 0.173], ["Ga", 1.0, 0.3333, 0.173], ["N", 0.0, 0.5, 0.1873], ["N", 0.1667, 0.8333, 0.1873], ["N", 0.0, 0.0, 0.1873], ["N", 0.1667, 0.3333, 0.1873], ["N", 0.3333, 0.6667, 0.1873], ["N", 0.3333, 0.1667, 0.1873], ["N", 0.5, 0.5, 0.1873], ["N", 0.6667, 0.8333, 0.1873], ["N", 0.5, 0.0, 0.1873], ["N", 0.6667, 0.3333, 0.1873], ["N", 0.8333, 0.6667, 0.1873], ["N", 0.8333, 0.1667, 0.1873], ["Ga", 0.0, 0.5, 0.2307], ["Ga", 0.1667, 0.8333, 0.2307], ["Ga", 0.0, 0.0, 0.2307], ["Ga", 0.1667, 0.3333, 0.2307], ["Ga", 0.3333, 0.6667, 0.2307], ["Ga", 0.3333, 0.1667, 0.2307], ["Ga", 0.5, 0.5, 0.2307], ["Ga", 0.6667, 0.8333, 0.2307], ["Ga", 0.5, 0.0, 0.2307], ["Ga", 0.6667, 0.3333, 0.2307], ["Ga", 0.8333, 0.6667, 0.2307], ["Ga", 0.8333, 0.1667, 0.2307], ["N", 0.1667, 0.6667, 0.2449], ["N", 0.3333, 1.0, 0.2449], ["N", 0.1667, 0.1667, 0.2449], ["N", 0.3333, 0.5, 0.2449], ["N", 0.5, 0.8333, 0.2449], ["N", 0.5, 0.3333, 0.2449], ["N", 0.6667, 0.6667, 0.2449], ["N", 0.8333, 1.0, 0.2449], ["N", 0.6667, 0.1667, 0.2449], ["N", 0.8333, 0.5, 0.2449], ["N", 0.0, 0.8333, 0.2449], ["N", 1.0, 0.3333, 0.2449], ["H", 0.3333, 1.0, 0.2676], ["H", 0.1667, 0.1667, 0.2676], ["H", 0.3333, 0.5, 0.2676], ["H", 0.5, 0.8333, 0.2676], ["H", 0.6667, 0.6667, 0.2676], ["H", 0.6667, 0.1667, 0.2676], ["H", 0.8333, 0.5, 0.2676], ["H", 0.0, 0.8333, 0.2676], ["H", 1.0, 0.3333, 0.2676], ["O", 0.8611, 0.1718, 0.6635], ["O", 0.5392, 0.44, 0.7697], ["O", 0.8317, 0.5652, 0.7694], ["Zr", 0.6974, 0.9852, 0.6896], ["O", 0.344, 0.018, 0.9085], ["O", 0.8912, 0.7011, 0.8656], ["Zr", 0.3514, 0.7522, 0.7073], ["Zr", 0.867, 0.3371, 0.9278], ["O", 0.4908, 0.0613, 0.8566], ["Zr", 0.8562, 0.3548, 0.6917], ["Zr", 0.4504, 0.2315, 0.7834], ["O", 0.7629, 0.9484, 0.9074], ["Zr", 0.4658, 0.6602, 0.8785], ["Zr", 0.0877, 0.0488, 0.753], ["O", 0.3145, 0.6592, 0.9603], ["O", 0.7059, 0.5032, 0.8275], ["O", 0.0926, 0.4152, 0.8349], ["Zr", 0.6889, 0.5175, 0.9287], ["Zr", 0.9381, 0.2262, 0.8532], ["Zr", 0.2207, 0.3642, 0.8113], ["O", 0.5175, 0.535, 0.6635], ["O", 0.4454, 0.0196, 0.7931], ["O", 0.0287, 0.0073, 0.6609], ["Be", 0.4141, 0.7132, 0.8244], ["O", 0.9636, 0.0504, 0.872], ["Zr", 0.2461, 0.8715, 0.802], ["O", 0.9671, 0.8891, 0.9106], ["O", 0.0399, 0.8649, 0.7273], ["O", 0.6681, 0.8181, 0.6637], ["O", 0.0523, 0.5002, 0.909], ["O", 0.0007, 0.5013, 0.6632], ["Zr", 0.0055, 0.6112, 0.8776], ["O", 0.6908, 0.1549, 0.7123], ["Be", 0.3612, 0.6808, 0.7799], ["O", 0.0914, 0.7838, 0.6643], ["O", 0.8052, 0.6792, 0.6606], ["O", 0.9981, 0.5893, 0.8315], ["O", 0.623, 0.2644, 0.8047], ["O", 0.8858, 0.9953, 0.7057], ["O", 0.5011, 0.1706, 0.7438], ["O", 0.3498, 0.7852, 0.756], ["O", 0.8447, 0.1567, 0.9551], ["O", 0.5016, 0.3425, 0.9149], ["O", 0.6789, 0.3421, 0.9568], ["O", 0.2704, 0.6945, 0.8091], ["Zr", 0.1526, 0.9586, 0.9299], ["Zr", 0.6193, 0.0923, 0.8251], ["Be", 0.7262, 0.3729, 0.827], ["O", 0.5647, 0.865, 0.7207], ["O", 0.6309, 0.6641, 0.911], ["O", 0.8054, 0.6448, 0.9596], ["Zr", 0.7485, 0.8994, 0.7989], ["O", 0.8474, 0.499, 0.7169], ["Be", 0.1184, 0.6586, 0.6749], ["O", 0.5315, 0.3682, 0.71], ["O", 0.1794, 0.3319, 0.9586], ["O", 0.9864, 0.4875, 0.9619], ["O", 0.2095, 0.8944, 0.8422], ["O", 0.7246, 0.6852, 0.7101], ["O", 0.3047, 0.5163, 0.7772], ["O", 0.7728, 0.0398, 0.834], ["Zr", 0.6872, 0.5263, 0.7371], ["Zr", 0.5012, 0.1717, 0.9317], ["O", 0.3833, 0.5541, 0.8365], ["O", 0.6717, 0.0202, 0.7805], ["Zr", 0.9657, 0.0859, 0.9219], ["O", 0.4526, 0.8139, 0.9067], ["O", 0.9089, 0.9763, 0.7714], ["O", 0.189, 0.2148, 0.7168], ["O", 0.3299, 0.5199, 0.7133], ["Be", 0.5821, 0.6742, 0.9441], ["O", 0.0223, 0.011, 0.9594], ["Zr", 0.5528, 0.5554, 0.8124], ["O", 0.1411, 0.6631, 0.7102], ["Zr", 0.1553, 0.6486, 0.9406], ["O", 0.3372, 0.4867, 0.9002], ["O", 0.4703, 0.8198, 0.85], ["O", 0.5095, 0.018, 0.9605], ["Zr", 0.8227, 0.8338, 0.8765], ["O", 0.1361, 0.2533, 0.7707], ["O", 0.3748, 0.1946, 0.6671], ["Be", 0.1447, 0.5841, 0.8329], ["O", 0.2017, 0.3233, 0.6614], ["O", 0.5521, 0.0132, 0.6642], ["O", 0.9092, 0.8857, 0.8292], ["O", 0.0731, 0.1775, 0.8275], ["O", 0.6643, 0.1562, 0.9143], ["Zr", 0.5082, 0.161, 0.6952], ["O", 0.628, 0.8145, 0.96], ["Zr", 0.0163, 0.6354, 0.7481], ["Zr", 0.3183, 0.3463, 0.9291], ["O", 0.9412, 0.2425, 0.8988], ["O", 0.06, 0.4951, 0.7604], ["O", 0.7902, 0.2865, 0.843], ["O", 0.208, 0.6606, 0.8647], ["O", 0.0573, 0.7732, 0.784], ["O", 0.2899, 0.696, 0.6641], ["Zr", 0.9441, 0.8339, 0.6885], ["O", 0.5075, 0.5198, 0.9577], ["O", 0.3344, 0.1548, 0.9585], ["O", 0.0026, 0.3143, 0.711], ["O", 0.6395, 0.7017, 0.8522], ["O", 0.1545, 0.82, 0.9615], ["Zr", 0.6147, 0.9578, 0.9307], ["O", 0.3909, 0.9558, 0.7101], ["O", 0.3896, 0.3352, 0.8145], ["O", 0.8142, 0.4721, 0.9045], ["O", 0.6824, 0.3077, 0.6656], ["O", 0.7304, 0.7058, 0.7924], ["O", 0.1373, 0.7743, 0.9057], ["Be", 0.0113, 0.0343, 0.8409], ["Zr", 0.339, 0.879, 0.8741], ["Zr", 0.1662, 0.4085, 0.7432], ["O", 0.1751, 0.1565, 0.9125], ["Zr", 0.8873, 0.6843, 0.8157], ["O", 0.2396, 0.0609, 0.7793], ["Zr", 0.5242, 0.9962, 0.7511], ["Zr", 0.0348, 0.1751, 0.6861], ["O", 0.5189, 0.7391, 0.797], ["Zr", 0.3747, 0.3826, 0.6905], ["Be", 0.6662, 0.6688, 0.6754]]}, "definitions": "The barrier for holes is the channel's valence edge less the insulator's, and that for electrons is the insulator's conduction edge less the channel's. By our own rule, the glass's valence edge passes over one filled level for every 20 anions, which in oxides usually puts it 0.2 to 0.7 eV under the highest, and with nitrogen can put it further. Its conduction edge passes over up to as many empty levels that are spread over fewer than ten atoms.", "run_times": ["r²SCAN and HSE06 on the channel's crystal (4 atoms): 11 s on 16 vCPUs (Intel Xeon).", "melt, quench and vibrations of the glass with PET-MAD, 6 runs (98 atoms): 1,507 to 1,770 s each on 4 vCPUs (AMD EPYC).", "r²SCAN relaxation of the glass in the DFT code, 6 runs (98 atoms): 100 to 441 s each on 16 vCPUs (AMD EPYC, Intel Xeon).", "levels of the glass in the DFT code, once with HSE06 and twice with dielectric-dependent PBE0, 6 runs (98 atoms): 173 to 365 s each on 16 vCPUs (AMD EPYC, Intel Xeon).", "melt and quench of the insulator on the channel with PET-MAD, 10 runs (289 atoms): 825 to 2,373 s each on 16 vCPUs (AMD EPYC, Intel Xeon).", "r²SCAN relaxation of the stack in the DFT code, 10 runs (379 atoms): 349 to 1,138 s each on 16 vCPUs (AMD EPYC, Intel Xeon)."]}